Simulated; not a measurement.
{"formula": "EuGe(BO3)2", "space_group": "R-3", "property": "electric field gradients and quadrupole couplings", "method": {"name": "r²SCAN", "program": "dft", "known_error": "In our tests on 74 crystals, none a known magnet or with a U, 83 quadrupole couplings lay typically 10% from the measured ones, but small ones can be far off, and in four salts with nearly degenerate d orbitals Fe's Mössbauer splittings were mostly 1.6 to 3 times too large."}, "notes": ["The gradients are for atoms at rest. Vzz is the tensor's principal value of largest size. A coupling is the size of eQVzz/h, for the isotope's tabulated quadrupole moment Q (Stone, IAEA, INDC(NDS)-0833, 2021).", "Spin–orbit coupling is left out, which can move the gradients at and beside Eu. In our tests it moved some heavy elements' by next to nothing, and Bi's in Bi₂Se₃ by over half.", "We haven't compared a gradient at Eu with measurement, so the known error doesn't cover it.", "The gradients are those of the magnetic state, whose order, uneven filling of the orbitals or slight distortion can give a site a gradient or an asymmetry that the structure's symmetry forbids. Where it makes a site's atoms differ, the largest is given. An NQR line leaves out the hyperfine field of that order, which would split it.", "The remaining notes are on the crystal's structure and ground state.", "r²SCAN can make the volume of a compound of divalent Eu 5% too small.", "r²SCAN puts europium's filled 4f states too high, so the real gap may be much wider than r²SCAN's.", "r²SCAN can choose the wrong magnetic order, or give one to a crystal that really has none."], "caution": "Some of these results are doubtful; see the notes after them.", "structure": {"cell": {"a": 4.782, "c": 16.37}, "sites": [["Eu", "3a", 0, 0, 0], ["Ge", "3b", 0, 0, 0.5], ["B", "6c", 0, 0, 0.2298], ["O", "18f", 0.0199, 0.4158, 0.9012]], "relaxed_in": "r²SCAN", "starting_structure": "a calculated one from the Open Quantum Materials Database"}, "values": {"sites": {"Eu": {"Vzz_1e21_V_per_m2": -14.3, "asymmetry": 0.0, "isotope": "151Eu", "quadrupole_coupling_size_MHz": 311, "highest_NQR_line_MHz": 93.4}, "Ge": {"Vzz_1e21_V_per_m2": 0.73, "asymmetry": 0.0, "isotope": "73Ge", "quadrupole_coupling_size_MHz": 3.47, "highest_NQR_line_MHz": 0.578}, "B": {"Vzz_1e21_V_per_m2": 2.74, "asymmetry": 0.0, "Vzz_axis": "along c", "isotope": "11B", "quadrupole_coupling_size_MHz": 2.69, "highest_NQR_line_MHz": 1.35}, "O": {"Vzz_1e21_V_per_m2": 8.63, "asymmetry": 0.87, "isotope": "17O", "quadrupole_coupling_size_MHz": 5.34, "highest_NQR_line_MHz": 1.44}}}, "ground_state": {"method": "r²SCAN", "program": "dft", "energy_above_hull_meV_per_atom": 46, "magnetic_order": "antiferromagnetic"}, "notes_on_the_results": {"notes": ["By Löwdin's projections, B's p orbital along the axis of Vzz holds 0.51 electrons, and the two across it 0.64 each on average. These counts move charge from anions to cations, so they compare only between sites with like neighbours, and to about 0.03 electron. In our tests an imbalance of under 0.2 electron followed the gradient poorly.", "Where the asymmetry is near 1, Vzz's sign and axis say little.", "The remaining notes are on the crystal's structure and ground state.", "Going by its formulas, the lowest mixture of competing phases holds more trivalent Eu than the crystal does. r²SCAN binds that ion too weakly, and so puts the crystal too low against that mixture."]}, "run_times": {"this_property": ["r²SCAN single point with electric field gradients (20 atoms, 216 k-points, spin-polarised): 23 s on 16 vCPUs (AMD EPYC).", "r²SCAN single point (20 atoms, 216 k-points, spin-polarised): 36 s on 16 vCPUs (AMD EPYC).", "Together these used 16 vCPU-minutes."]}}